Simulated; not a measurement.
{"formula": "Sr2CaO3", "space_group": "P-3m1", "property": "point defect", "of": {"defect": "interstitial Sr"}, "method": {"name": "HSE06 supercell at one k-point, with the atoms held where r²SCAN left them after a search in PBEsol, and corrected for its size", "program": "VASP 6.6.1, with our DFT code for the band gap and the permittivities, and pydefect 0.10.1 for the correction"}, "notes": ["Charges from +2 to 0 were calculated, in a supercell of 54 atoms whose images lie 10.7 Å apart. There, at one mean-value k-point, away from Γ, VASP relaxed six defect structures with PBEsol, and then, with r²SCAN, the best at each charge that the defect held. A relaxation stops, often at its first step in the second functional, once it is predicted to gain under 4 meV more in the first or 8 meV in the second, and that gain is counted. One that runs out of steps may have up to 50 meV left. The size correction (after Kumagai and Oba) uses a static permittivity of 16.2 to 16.4 by axis.", "Only its likeliest places were calculated, so a lower one may have been missed. Only the nearest neighbours are listed, so longer bonds may be left out.", "The remaining notes are on the crystal's structure and ground state.", "The gap in r²SCAN is typically 20 to 30% too narrow, by our tests."], "caution": "Some of these results are doubtful; see the notes after them.", "values": {"host_band_gap_eV": 4.87, "stable_charges": [2, 1, 0], "further_charges_may_be_stable": true, "transition_levels": [{"charges": "+2/+1", "above_valence_band_eV": null, "below_conduction_band_eV": null}, {"charges": "+1/0", "above_valence_band_eV": null, "below_conduction_band_eV": null}]}, "structure": {"cell": {"a": 3.561, "c": 8.746}, "sites": [["Sr", "2d", "1/3", "2/3", 0.327], ["Ca", "1a", 0, 0, 0], ["O", "1b", 0, 0, 0.5], ["O", "2d", "1/3", "2/3", 0.8459]], "relaxed_in": "r²SCAN", "starting_structure": "a calculated one from the Open Quantum Materials Database"}, "ground_state": {"method": "r²SCAN", "program": "our DFT code", "energy_above_hull_meV_per_atom": 25, "magnetic_order": "none"}, "notes_on_the_results": {"notes": ["VASP then ran HSE06 on three of the defect's structures and on the perfect cell, with the atoms held. Those are the states that were stable in r²SCAN or might become so, and the hybrid hasn't tested any other charge. The valence-band top is the perfect cell's highest level, moved by r²SCAN's step from its k-point to the true top, and the gap of 4.9 eV is HSE06's by our DFT code.", "A carrier is widely spread in the hybrid. In so small a cell its exchange with itself and the size correction then make its level too deep, so that isn't settled.", "As the Fermi level rises through the gap, the defect's charge goes from +2 to +1, then 0. (+2/+1) isn't settled, and came out 4.51 eV above the valence-band top and 0.36 eV below the conduction-band bottom. (+1/0) isn't settled, and came out 4.73 eV above the valence-band top and 0.14 eV below the conduction-band bottom. No negative state was found to be stable in the gap.", "Counting from the valence-band top, the study from r²SCAN's energies, in the same gap, has (+2/+1) not settled; (+1/0) not settled. Not all of that study's levels are settled.", "At a charge of +2, it has 4 O at 2.21 to 2.27 Å and 3 Ca at 2.67 Å. At a charge of +1, with one unpaired electron and 32% of the atoms' spin on four Sr and one Ca, it has 4 O at 2.22 to 2.29 Å, 3 Ca at 2.66 Å and 1 Sr at 2.70 Å. At a charge of 0, it has 4 O at 2.23 to 2.30 Å, 3 Ca at 2.62 to 2.66 Å and 1 Sr at 2.68 Å.", "At a charge of +1 and 0 a carrier has a wide orbital, which in so small a cell gains up to 0.15 eV too much by exchange with itself, so it may be bound that much less. At a charge of +1 the structure wasn't relaxed in the hybrid, and may spread the electron too far in so polar a crystal, so its level may be deeper.", "No run was made at a negative charge, since the search stops where PBEsol shows no level of the defect's own for more electrons, so such a state isn't ruled out.", "HSE06 often makes so wide a gap too narrow, by a few tenths of an eV or, in the widest, by over 2 eV, so levels may lie further from one edge or both than is given, and one just inside the true gap may be missed."], "on_the_method": {"known_error": "This sort of defect wasn't checked systematically, but donors' levels deeper than 0.1 eV were 0.3 eV from measured ones on average, and anion vacancies' 0.5 eV."}}, "run_times": {"this_property": ["Our DFT code, r²SCAN single point (6 atoms, 144 k-points): 5 s on 4 vCPUs (AMD EPYC).", "Our DFT code, HSE06 single point with band energies (6 atoms, 81 k-points, bands at 1 k-point): 13 s on 16 vCPUs (AMD EPYC).", "Our DFT code, r²SCAN single point with band energies (6 atoms, 243 k-points, bands at 4 k-points): 5 s on 4 vCPUs (AMD EPYC).", "Our DFT code, r²SCAN DFPT Γ-point phonons, permittivity and Born charges with their ground state (6 atoms, 144 k-points, further k-points of its own for the field's response): 26 s on 4 vCPUs (AMD EPYC).", "pydefect, finite-size charge corrections, 15 runs: 2 to 3 s each on 4 vCPUs, summing to 34 s.", "Its runs, timed or not, include those on the perfect crystal, and the semilocal search for the defect's structures."]}}